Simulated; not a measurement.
{"formula": "KCu2Se2", "space_group": "I4/mmm", "property": "relaxed structure and formation energy", "method": {"name": "r²SCAN", "program": "dft", "known_error": "On compounds other than oxides and halides in our tests, it missed measured formation enthalpies by 0.06 eV per atom and volumes by 1.6% on average. Its competing phases and elements may have used any of our builds. Put on one zero, their energies agreed within 0.13 meV per atom in nine of ten, but about one magnetic run in fifty ended in another state."}, "notes": ["The hull is built from a list of measured and predicted phases of these elements, in the same method. Most of those were relaxed by a learned potential and then loosely by DFT, which in a few left the potential's cell as it was.", "In our tests the cohesive energies of 22 transition metals missed by 0.4 eV per atom on average, and a compound carries its elements' errors in proportion.", "The states at the Fermi level are averaged over about 0.1 eV.", "The formation energy is relative to bcc K, fcc Cu and trigonal Se.", "Our list of phases has no other structure of this formula, so none was compared."], "values": {"formation_energy_eV_per_atom": -0.648, "energy_above_hull_meV_per_atom": 0, "cohesive_energy_eV_per_atom": 3.39, "band_gap_eV": 0.0, "states_at_fermi_level_per_eV_per_atom": 0.52, "unenhanced_sommerfeld_coefficient_mJ_per_K2_per_mol_of_atoms": 1.21, "density_g_per_cm3": 5.02, "volume_Å3_per_atom": 21.43, "magnetic_order": "none", "dimensions_of_bonding": 3, "is_polar": false, "nearest_neighbours_Å": {"Cu–Se": 2.45, "K–Se": 3.43}, "neighbours": {"K": "8 Se at 3.43 Å [KSe₈ cube]", "Cu": "4 Se at 2.45 Å and 4 Cu at 2.77 Å [CuSe₄ tetrahedron]", "Se": "4 Cu at 2.45 Å and 4 K at 3.43 Å"}, "shortest_distances_of_other_pairs_Å": {"K–K": 3.92}, "lowest_mixture_of_other_formulas": [{"formula": "K2Cu5Se5", "space_group": "Cmcm", "share_of_atoms": 0.686, "formation_energy_eV_per_atom": -0.561, "structure_is_by_analogy": true}, {"formula": "K3Cu4Se4", "space_group": "Pbam", "share_of_atoms": 0.314, "formation_energy_eV_per_atom": -0.764, "structure_is_by_analogy": true}], "energy_above_that_mixture_meV_per_atom": -23}, "measured": ["Measured at an unlisted temperature, in space group Fmmm: a = 5.654 Å, b = 5.682 Å and c = 13.643 Å (Physical Review B 67, 134105, 2003; COD 1533603). The relaxed volume is 2.2% smaller. The relaxed crystal is more symmetric than the measured one: its cell's shape differs by strains of up to 3.1%, and its atoms are displaced by up to 0.02 Å.", "Measured on KCu2Se2 (Fmmm): volume 21.91 Å³/atom (diffraction)."], "structure": {"cell": {"a": 3.916, "c": 13.97}, "sites": [["K", "2a", 0, 0, 0], ["Cu", "4d", 0, 0.5, 0.25], ["Se", "4e", 0, 0, 0.3555]], "relaxed_in": "r²SCAN", "before_relaxation": {"source": "a measured one from the Crystallography Open Database", "space_group": "Fmmm", "cell": {"a": 5.654, "b": 5.682, "c": 13.643}, "sites": [["K", "4a", 0, 0, 0], ["Cu", "8f", 0.25, 0.25, 0.25], ["Se", "8i", 0, 0, 0.3572]]}}, "notes_on_the_results": {"notes": ["DFT reaches this structure both by itself and after a learned potential has taken the relaxation's first steps. No distortion of lower symmetry was looked for, except any that an order of spins or orbitals brings, so the crystal may be unstable against one.", "The crystal's relaxation began in space group Fmmm with 5 atoms in the primitive cell, and ended within 0.03 Å of the higher symmetry of space group I4/mmm.", "Through its 4 Se, Cu shares edges with 4 Cu, and corners with 4 Cu (Cu–Se–Cu 106°). That count leaves out K.", "The relaxed crystal is itself among the listed phases, one from the Materials Project, and the Materials Project or the COD lists a sample in its space group.", "No lower state came from starting with parallel or opposed spins."]}, "run_times": {"relaxation_and_ground_state": ["r²SCAN single point, 13 runs: from 7 s (5 atoms, 400 k-points, light settings) to 25 s (10 atoms, 200 k-points, spin-polarised, light settings) on 4 vCPUs, summing to 2.8 min.", "r²SCAN single point (10 atoms, 288 k-points, spin-polarised, light settings): 9 s on 16 vCPUs (AMD EPYC).", "r²SCAN relaxation, 2 runs (5 atoms): 9 s (147 k-points, 4 steps) and 26 s (400 k-points, 6 steps) on 4 vCPUs.", "r²SCAN single point with band energies (5 atoms, 400 k-points, bands at 184 k-points): 19 s on 4 vCPUs (Intel Xeon).", "Together these used 17 vCPU-minutes."]}}